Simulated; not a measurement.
{"formula": "Ag2In2GeSe6", "space_group": "Cc", "property": "formation and cohesive energy", "units": {"formation energy": "eV per atom", "cohesive energy": "eV per atom"}, "notes": ["The measured volume is a single paper's, mostly at room temperature, and other papers' can differ from it by 1 or 2%.", "These energies are for 0 K, without zero-point motion, and without spin–orbit coupling unless their method names it.", "The starting structure is a measured one from the Crystallography Open Database, with 22 atoms in the primitive cell.", "A method without structure_from relaxed the crystal itself. Its time sums all of its runs on this crystal, with any search of magnetic orders. A method with structure_from starts from that ground state, whose runs its time leaves out, and so does one with relaxed_again_from, which then relaxes the crystal by its own method. Runs on elements and free atoms, which many crystals share, are mostly left out too. Machines differ, so like runs' times can differ severalfold. K-points are counted before symmetry."], "calculated": {"the local density approximation": [{"method": "LDA", "program": "our DFT code", "notes": ["Its PAW files were made for PBE, and in tests two programs' LDA formation energies typically differed by 0.01 eV per atom, and by 0.02 in oxides."], "values": {"formation energy": -0.304}, "volume_above_measured_percent": -4.9, "vCPU_hours": 1.0, "longest_run": "Our DFT code, LDA single point with band energies (22 atoms, 63 k-points, bands at 90 k-points): 1.9 min on 16 vCPUs (Intel Xeon)"}], "GGAs": [{"method": "AM05", "program": "VASP 6.6.1", "values": {"formation energy": -0.339}, "volume_above_measured_percent": 2.1}, {"method": "BLYP", "program": "our DFT code", "values": {"formation energy": -0.385}, "volume_above_measured_percent": 18.4, "vCPU_hours": 1.2, "longest_run": "Our DFT code, BLYP single point with band energies (22 atoms, 32 k-points, bands at 80 k-points): 1.9 min on 16 vCPUs (Intel Xeon)"}, {"method": "PBE", "program": "VASP 6.6.1", "values": {"formation energy": -0.362}, "volume_above_measured_percent": 8.0}, {"method": "PBE", "program": "our DFT code", "values": {"formation energy": -0.365}, "volume_above_measured_percent": 7.9, "vCPU_hours": 0.67, "longest_run": "Our DFT code, PBE relaxation (22 atoms, 32 k-points, 7 steps): 51 s on 16 vCPUs (Intel Xeon)"}, {"method": "PBEsol", "program": "our DFT code", "values": {"formation energy": -0.326}, "volume_above_measured_percent": -0.8, "vCPU_hours": 0.82, "longest_run": "Our DFT code, PBEsol single point (22 atoms, 120 k-points): 63 s on 16 vCPUs (Intel Xeon)"}, {"method": "PBEsol", "program": "VASP 6.6.1", "values": {"formation energy": -0.324}, "volume_above_measured_percent": -0.7}, {"method": "revPBE", "program": "our DFT code", "values": {"formation energy": -0.35}, "volume_above_measured_percent": 13.5, "vCPU_hours": 0.63, "longest_run": "Our DFT code, revPBE single point (22 atoms, 18 k-points, spin-polarised): 53 s on 4 vCPUs (AMD EPYC)"}, {"method": "RPBE", "program": "our DFT code", "values": {"formation energy": -0.35}, "volume_above_measured_percent": 15.7, "vCPU_hours": 0.66, "longest_run": "Our DFT code, RPBE relaxation (22 atoms, 32 k-points, 9 steps): 45 s on 16 vCPUs (AMD EPYC)"}], "GGAs with dispersion forces": [{"method": "BEEF-vdW", "program": "VASP 6.6.1", "values": {"formation energy": -0.368}, "volume_above_measured_percent": 11.1}, {"method": "optB86b-vdW", "program": "VASP 6.6.1", "values": {"formation energy": -0.32}, "volume_above_measured_percent": 1.9}, {"method": "optB88-vdW", "program": "VASP 6.6.1", "values": {"formation energy": -0.338}, "volume_above_measured_percent": 4.6}, {"method": "PBE+D3", "program": "our DFT code", "values": {"formation energy": -0.322}, "volume_above_measured_percent": -0.1, "vCPU_hours": 0.68, "longest_run": "Our DFT code, PBE+D3 single point (22 atoms, 18 k-points, spin-polarised): 42 s on 4 vCPUs (AMD EPYC)"}, {"method": "rev-vdW-DF2", "program": "VASP 6.6.1", "values": {"formation energy": -0.323}, "volume_above_measured_percent": 2.6}, {"method": "revPBE+D3", "program": "our DFT code", "values": {"formation energy": -0.302}, "volume_above_measured_percent": -2.6, "vCPU_hours": 0.85, "longest_run": "Our DFT code, revPBE+D3 single point with band energies (22 atoms, 50 k-points, bands at 90 k-points): 72 s on 16 vCPUs (Intel Xeon)"}, {"method": "rVV10", "program": "VASP 6.6.1", "values": {"formation energy": -0.314}, "volume_above_measured_percent": 6.6}, {"method": "vdW-DF-cx", "program": "VASP 6.6.1", "values": {"formation energy": -0.306}, "volume_above_measured_percent": -0.5}, {"method": "vdW-DF2", "program": "VASP 6.6.1", "values": {"formation energy": -0.359}, "volume_above_measured_percent": 18.0}, {"method": "vdW-DF3-opt2", "program": "VASP 6.6.1", "values": {"formation energy": -0.316}, "volume_above_measured_percent": 1.6}], "meta-GGAs": [{"method": "LAK", "program": "VASP 6.6.1", "values": {"formation energy": -0.526}, "volume_above_measured_percent": 11.5}, {"method": "MS2", "program": "VASP 6.6.1", "values": {"formation energy": -0.329}, "volume_above_measured_percent": 2.3}, {"method": "revTPSS", "program": "VASP 6.6.1", "notes": ["In our tests this functional took one or more elements, which it isn't run on, to energies that seem too low by over 0.1 eV per atom. A compound could do the same."], "values": {"formation energy": -0.326}, "volume_above_measured_percent": 1.8}, {"method": "r²SCAN", "program": "our DFT code", "values": {"formation energy": -0.473, "cohesive energy": 3.16}, "volume_above_measured_percent": 4.3, "vCPU_hours": 0.89, "longest_run": "Our DFT code, r²SCAN single point (22 atoms, 18 k-points, spin-polarised): 99 s on 4 vCPUs (Intel Xeon)"}, {"method": "r²SCAN", "program": "VASP 6.6.1", "values": {"formation energy": -0.471, "cohesive energy": 3.16}, "volume_above_measured_percent": 4.4}, {"method": "r²SCAN", "program": "ABINIT 10.8.3", "values": {"formation energy": -0.467}, "volume_above_measured_percent": 4.2}, {"method": "r²SCAN+D3", "program": "our DFT code", "values": {"formation energy": -0.457}, "volume_above_measured_percent": 1.3, "vCPU_hours": 1.1, "longest_run": "Our DFT code, r²SCAN+D3 single point with band energies (22 atoms, 48 k-points, bands at 87 k-points): 2.0 min on 16 vCPUs (Intel Xeon)"}, {"method": "r²SCAN+D4", "program": "our DFT code", "values": {"formation energy": -0.463}, "volume_above_measured_percent": 2.1, "vCPU_hours": 0.75, "longest_run": "Our DFT code, r²SCAN+D4 single point (22 atoms, 18 k-points, spin-polarised): 62 s on 4 vCPUs (AMD EPYC)"}, {"method": "r²SCAN+rVV10", "program": "our DFT code", "values": {"formation energy": -0.451, "cohesive energy": 3.35}, "volume_above_measured_percent": 1.2, "vCPU_hours": 0.97, "longest_run": "Our DFT code, r²SCAN+rVV10 single point with band energies (22 atoms, 48 k-points, bands at 87 k-points): 64 s on 16 vCPUs (AMD EPYC)"}, {"method": "SCAN", "program": "VASP 6.6.1", "values": {"formation energy": -0.415}, "volume_above_measured_percent": 3.3}], "hybrid functionals": [{"method": "B3LYP", "program": "our DFT code", "values": {"formation energy": -0.491}, "volume_above_measured_percent": 14.0, "vCPU_hours": 7.9, "longest_run": "Our DFT code, B3LYP single point (22 atoms, 15 k-points): 6.9 min on 16 vCPUs (Intel Xeon)"}, {"method": "HSE06", "program": "our DFT code", "values": {"formation energy": -0.48}, "volume_above_measured_percent": 6.0, "vCPU_hours": 9.7, "longest_run": "Our DFT code, HSE06 single point (22 atoms, 15 k-points, spin-polarised): 8.3 min on 32 vCPUs (AMD EPYC)"}, {"method": "HSE06", "program": "VASP 6.6.1", "values": {"formation energy": -0.484}, "volume_above_measured_percent": 6.2}, {"method": "HSE06+D3", "program": "our DFT code", "values": {"formation energy": -0.442}, "volume_above_measured_percent": -2.5, "vCPU_hours": 6.7, "longest_run": "Our DFT code, HSE06+D3 single point (22 atoms, 15 k-points): 5.1 min on 16 vCPUs (AMD EPYC)"}, {"method": "HSEsol", "program": "our DFT code", "values": {"formation energy": -0.464}, "volume_above_measured_percent": 0.4, "vCPU_hours": 27, "longest_run": "Our DFT code, HSEsol relaxation (22 atoms, 15 k-points, 5 steps): 41 min on 16 vCPUs (Intel Xeon)"}, {"method": "PBE0", "program": "our DFT code", "values": {"formation energy": -0.493}, "volume_above_measured_percent": 5.7, "vCPU_hours": 11, "longest_run": "Our DFT code, PBE0 single point (22 atoms, 15 k-points): 11 min on 16 vCPUs (Intel Xeon)"}, {"method": "r²SCAN0", "program": "our DFT code", "values": {"formation energy": -0.567}, "volume_above_measured_percent": 3.8, "vCPU_hours": 9.2, "longest_run": "Our DFT code, r²SCAN0 single point (22 atoms, 15 k-points): 8.8 min on 16 vCPUs (AMD EPYC)"}, {"method": "r²SCANh", "program": "our DFT code", "values": {"formation energy": -0.512}, "volume_above_measured_percent": 4.1, "vCPU_hours": 13, "longest_run": "Our DFT code, r²SCANh single point (22 atoms, 15 k-points, spin-polarised): 14 min on 32 vCPUs (Intel Xeon)"}]}, "without_a_value": [{"methods": ["r²SCAN-L in VASP"], "why": "Our set-up doesn't run it."}, {"methods": ["OFR2 in VASP"], "why": "Our set-up doesn't run it."}], "notes_on_the_results": {"notes_on_several_methods": [{"methods": ["PBE+D3", "revPBE+D3", "rVV10", "r²SCAN+D3", "r²SCAN+D4", "HSE06+D3"], "note": "Its formation energy is from fcc Ag (space group Fm-3m), fcc In (space group Fm-3m, not its usual form), Ge (space group Fd-3m) and trigonal Se (space group P3_121)."}]}}